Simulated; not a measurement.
{"series": "A molecule breaks one of a surface atom's bonds (the etchant: HF; the proton's relay: NH₃; the surface: amorphous Si₃N₄ with 4.3 F and 4.3 NH per nm²; the site: 1; the atom's end groups at first: F; the kind of bond: one to the solid; the earlier steps' gas: HF)", "what_changes": "the number of earlier steps on that atom", "about": "These values are gathered from the members' own records, and the series may have further members that aren't given here. A pair of members is compared in the methods that have both. The methods disagree on it if two put it in opposite orders, each by more than any stated margin, and it's otherwise too close to tell if one is within that margin. Signs are counted likewise. A percentage is null where the mean size is within the margin. Agreement between methods doesn't show that they're right.", "quantities": [{"quantity": "the barrier from the lowest earlier minimum on the surface to the saddle, in eV", "methods_and_checks": ["Plane-wave PAW DFT on slabs in VASP 6.6.1, with no zero-point terms. A learned potential proposed the structures, r²SCAN+rVV10 converged them, and any other method is a single point on those. Where 17 saddles from the same search were set against experiments, mostly for small molecules on silicon and metals, r²SCAN+rVV10's energy from the gas was off by 0.38 eV on average (70% of their mean size), and too low in 16. Against seven measured activation energies of eliminations from silanes, halodisilanes and germanes in the gas, r²SCAN+rVV10 with zero-point terms was off by 0.18 eV on average (8%), and missed our mark on the changes between like reactions (0.28 eV off, or about 100% of their mean size). On those molecules ωB97M-V (7%) and CCSD(T) (5%) met our marks. The highest step of one atom's removal didn't predict the measured activation energies of eight whole etches of Si and SiO₂, and missed our mark. Three of those, all by halogens or their atoms, had a stage for which no path to a stable product was found, and the other five were off by 0.8 eV on average (about 80%). These checks, and any counts of repeated searches, are from calculations in our DFT code, another code. The quickest 26 of 28 steps that were searched afresh in both codes had the same sort of outcome, though in one a search found only a part of the path. Their r²SCAN+rVV10 barriers and other energies differed by a mean 0.018 eV (under 2%), and by at most 0.05 eV but for two reaction energies (0.13 and 0.28 eV), whose searches probably found different products. The other 2 weren't compared. RPBE has no dispersion term, so can put a state that dispersion binds, as it does a large adsorbed molecule, far too high. The methods' agreement is therefore also counted without it."], "members": [{"member": "0, (*N)₃SiF, bond to *N (a back bond)", "note": "Only a later part of the step has a saddle."}, {"member": "1, (*N)₂SiF₂, bond to *N (a back bond)", "note": "Its own record lists a doubt.", "r²SCAN+rVV10": 0.78, "HSE06-D3(BJ)": 0.87, "rev-vdW-DF2": 0.82, "RPBE": 0.96}, {"member": "2, (*N)SiF₃, bond to *N (a back bond)", "note": "Its own record lists a doubt.", "r²SCAN+rVV10": 0.57, "HSE06-D3(BJ)": 0.64, "rev-vdW-DF2": 0.63, "RPBE": 0.89}], "agreement": {"margin": 0.03, "all methods but RPBE": {"on_each_member's_sign": {"agree": 2, "disagree": 0}, "on_each_pair's_order": {"agree": 1, "disagree": 0}}, "all methods": {"on_each_member's_sign": {"agree": 2, "disagree": 0}, "on_each_pair's_order": {"agree": 1, "disagree": 0}}, "HSE06-D3(BJ) against r²SCAN+rVV10": {"on_each_member's_sign": {"agree": 2, "disagree": 0}, "on_each_pair's_order": {"agree": 1, "disagree": 0}, "mean_difference": 0.08, "mean_absolute_difference_as_percent_of_the_mean_size": 11.9, "mean_absolute_difference_in_changes_between_members_as_percent_of_their_mean_size": 9.5}, "rev-vdW-DF2 against r²SCAN+rVV10": {"on_each_member's_sign": {"agree": 2, "disagree": 0}, "on_each_pair's_order": {"agree": 1, "disagree": 0}, "mean_difference": 0.05, "mean_absolute_difference_as_percent_of_the_mean_size": 7.4, "mean_absolute_difference_in_changes_between_members_as_percent_of_their_mean_size": 9.5}, "RPBE against r²SCAN+rVV10": {"on_each_member's_sign": {"agree": 2, "disagree": 0}, "on_each_pair's_order": {"agree": 1, "disagree": 0}, "mean_difference": 0.25, "mean_absolute_difference_as_percent_of_the_mean_size": 37.0, "mean_absolute_difference_in_changes_between_members_as_percent_of_their_mean_size": 66.7}}}, {"quantity": "the largest rise on the whole way from the reactants to the products, any desorption included, in eV", "methods_and_checks": ["Plane-wave PAW DFT on slabs in VASP 6.6.1, with no zero-point terms. A learned potential proposed the structures, r²SCAN+rVV10 converged them, and any other method is a single point on those. Where 17 saddles from the same search were set against experiments, mostly for small molecules on silicon and metals, r²SCAN+rVV10's energy from the gas was off by 0.38 eV on average (70% of their mean size), and too low in 16. Against seven measured activation energies of eliminations from silanes, halodisilanes and germanes in the gas, r²SCAN+rVV10 with zero-point terms was off by 0.18 eV on average (8%), and missed our mark on the changes between like reactions (0.28 eV off, or about 100% of their mean size). On those molecules ωB97M-V (7%) and CCSD(T) (5%) met our marks. The highest step of one atom's removal didn't predict the measured activation energies of eight whole etches of Si and SiO₂, and missed our mark. Three of those, all by halogens or their atoms, had a stage for which no path to a stable product was found, and the other five were off by 0.8 eV on average (about 80%). These checks, and any counts of repeated searches, are from calculations in our DFT code, another code. The quickest 26 of 28 steps that were searched afresh in both codes had the same sort of outcome, though in one a search found only a part of the path. Their r²SCAN+rVV10 barriers and other energies differed by a mean 0.018 eV (under 2%), and by at most 0.05 eV but for two reaction energies (0.13 and 0.28 eV), whose searches probably found different products. The other 2 weren't compared. RPBE has no dispersion term, so can put a state that dispersion binds, as it does a large adsorbed molecule, far too high. The methods' agreement is therefore also counted without it."], "members": [{"member": "0, (*N)₃SiF, bond to *N (a back bond)", "note": "Only a later part of the step has a saddle."}, {"member": "1, (*N)₂SiF₂, bond to *N (a back bond)", "note": "Its own record lists a doubt.", "r²SCAN+rVV10": 0.78, "HSE06-D3(BJ)": 0.87, "rev-vdW-DF2": 0.82, "RPBE": 0.96}, {"member": "2, (*N)SiF₃, bond to *N (a back bond)", "note": "Its own record lists a doubt. It includes the relay's own desorption.", "r²SCAN+rVV10": 0.93, "HSE06-D3(BJ)": 0.94, "rev-vdW-DF2": 0.87, "RPBE": 0.89}], "agreement": {"margin": 0.03, "all methods but RPBE": {"on_each_member's_sign": {"agree": 2, "disagree": 0}, "on_each_pair's_order": {"agree": 1, "disagree": 0}}, "all methods": {"on_each_member's_sign": {"agree": 2, "disagree": 0}, "on_each_pair's_order": {"agree": 0, "disagree": 1}}, "HSE06-D3(BJ) against r²SCAN+rVV10": {"on_each_member's_sign": {"agree": 2, "disagree": 0}, "on_each_pair's_order": {"agree": 1, "disagree": 0}, "mean_difference": 0.05, "mean_absolute_difference_as_percent_of_the_mean_size": 5.8, "mean_absolute_difference_in_changes_between_members_as_percent_of_their_mean_size": 53.3}, "rev-vdW-DF2 against r²SCAN+rVV10": {"on_each_member's_sign": {"agree": 2, "disagree": 0}, "on_each_pair's_order": {"agree": 1, "disagree": 0}, "mean_difference": -0.01, "mean_absolute_difference_as_percent_of_the_mean_size": 5.8, "mean_absolute_difference_in_changes_between_members_as_percent_of_their_mean_size": 66.7}, "RPBE against r²SCAN+rVV10": {"on_each_member's_sign": {"agree": 2, "disagree": 0}, "on_each_pair's_order": {"agree": 0, "disagree": 1}, "mean_difference": 0.07, "mean_absolute_difference_as_percent_of_the_mean_size": 12.9, "mean_absolute_difference_in_changes_between_members_as_percent_of_their_mean_size": 146.7}}}, {"quantity": "the saddle's energy from the gas, in eV", "methods_and_checks": ["Plane-wave PAW DFT on slabs in VASP 6.6.1, with no zero-point terms. A learned potential proposed the structures, r²SCAN+rVV10 converged them, and any other method is a single point on those. Where 17 saddles from the same search were set against experiments, mostly for small molecules on silicon and metals, r²SCAN+rVV10's energy from the gas was off by 0.38 eV on average (70% of their mean size), and too low in 16. Against seven measured activation energies of eliminations from silanes, halodisilanes and germanes in the gas, r²SCAN+rVV10 with zero-point terms was off by 0.18 eV on average (8%), and missed our mark on the changes between like reactions (0.28 eV off, or about 100% of their mean size). On those molecules ωB97M-V (7%) and CCSD(T) (5%) met our marks. The highest step of one atom's removal didn't predict the measured activation energies of eight whole etches of Si and SiO₂, and missed our mark. Three of those, all by halogens or their atoms, had a stage for which no path to a stable product was found, and the other five were off by 0.8 eV on average (about 80%). These checks, and any counts of repeated searches, are from calculations in our DFT code, another code. The quickest 26 of 28 steps that were searched afresh in both codes had the same sort of outcome, though in one a search found only a part of the path. Their r²SCAN+rVV10 barriers and other energies differed by a mean 0.018 eV (under 2%), and by at most 0.05 eV but for two reaction energies (0.13 and 0.28 eV), whose searches probably found different products. The other 2 weren't compared. RPBE has no dispersion term, so can put a state that dispersion binds, as it does a large adsorbed molecule, far too high. The methods' agreement is therefore also counted without it."], "members": [{"member": "0, (*N)₃SiF, bond to *N (a back bond)", "note": "Only a later part of the step has a saddle."}, {"member": "1, (*N)₂SiF₂, bond to *N (a back bond)", "note": "Its own record lists a doubt.", "r²SCAN+rVV10": -0.56, "HSE06-D3(BJ)": -0.35, "rev-vdW-DF2": -0.45, "RPBE": 0.4}, {"member": "2, (*N)SiF₃, bond to *N (a back bond)", "note": "Its own record lists a doubt.", "r²SCAN+rVV10": -0.81, "HSE06-D3(BJ)": -0.6, "rev-vdW-DF2": -0.69, "RPBE": 0.29}], "agreement": {"margin": 0.03, "all methods but RPBE": {"on_each_member's_sign": {"agree": 2, "disagree": 0}, "on_each_pair's_order": {"agree": 1, "disagree": 0}}, "all methods": {"on_each_member's_sign": {"agree": 0, "disagree": 2}, "on_each_pair's_order": {"agree": 1, "disagree": 0}}, "HSE06-D3(BJ) against r²SCAN+rVV10": {"on_each_member's_sign": {"agree": 2, "disagree": 0}, "on_each_pair's_order": {"agree": 1, "disagree": 0}, "mean_difference": 0.21, "mean_absolute_difference_as_percent_of_the_mean_size": 30.7, "mean_absolute_difference_in_changes_between_members_as_percent_of_their_mean_size": 0.0}, "rev-vdW-DF2 against r²SCAN+rVV10": {"on_each_member's_sign": {"agree": 2, "disagree": 0}, "on_each_pair's_order": {"agree": 1, "disagree": 0}, "mean_difference": 0.115, "mean_absolute_difference_as_percent_of_the_mean_size": 16.8, "mean_absolute_difference_in_changes_between_members_as_percent_of_their_mean_size": 4.0}, "RPBE against r²SCAN+rVV10": {"on_each_member's_sign": {"agree": 0, "disagree": 2}, "on_each_pair's_order": {"agree": 1, "disagree": 0}, "mean_difference": 1.03, "mean_absolute_difference_as_percent_of_the_mean_size": 150.4, "mean_absolute_difference_in_changes_between_members_as_percent_of_their_mean_size": 56.0}}}, {"quantity": "the adsorption energy, in eV", "methods_and_checks": ["Plane-wave PAW DFT on slabs in VASP 6.6.1, with no zero-point terms. A learned potential proposed the structures, r²SCAN+rVV10 converged them, and any other method is a single point on those. Where 17 saddles from the same search were set against experiments, mostly for small molecules on silicon and metals, r²SCAN+rVV10's energy from the gas was off by 0.38 eV on average (70% of their mean size), and too low in 16. Against seven measured activation energies of eliminations from silanes, halodisilanes and germanes in the gas, r²SCAN+rVV10 with zero-point terms was off by 0.18 eV on average (8%), and missed our mark on the changes between like reactions (0.28 eV off, or about 100% of their mean size). On those molecules ωB97M-V (7%) and CCSD(T) (5%) met our marks. The highest step of one atom's removal didn't predict the measured activation energies of eight whole etches of Si and SiO₂, and missed our mark. Three of those, all by halogens or their atoms, had a stage for which no path to a stable product was found, and the other five were off by 0.8 eV on average (about 80%). These checks, and any counts of repeated searches, are from calculations in our DFT code, another code. The quickest 26 of 28 steps that were searched afresh in both codes had the same sort of outcome, though in one a search found only a part of the path. Their r²SCAN+rVV10 barriers and other energies differed by a mean 0.018 eV (under 2%), and by at most 0.05 eV but for two reaction energies (0.13 and 0.28 eV), whose searches probably found different products. The other 2 weren't compared. RPBE has no dispersion term, so can put a state that dispersion binds, as it does a large adsorbed molecule, far too high. The methods' agreement is therefore also counted without it."], "members": [{"member": "0, (*N)₃SiF, bond to *N (a back bond)", "note": "Its own record lists a doubt. Its path starts with one bond already parted, for which no saddle was located.", "r²SCAN+rVV10": -1.42, "HSE06-D3(BJ)": -1.34, "rev-vdW-DF2": -1.35, "RPBE": -0.74}, {"member": "1, (*N)₂SiF₂, bond to *N (a back bond)", "note": "Its own record lists a doubt.", "r²SCAN+rVV10": -1.34, "HSE06-D3(BJ)": -1.22, "rev-vdW-DF2": -1.27, "RPBE": -0.56}, {"member": "2, (*N)SiF₃, bond to *N (a back bond)", "note": "Its own record lists a doubt.", "r²SCAN+rVV10": -1.39, "HSE06-D3(BJ)": -1.24, "rev-vdW-DF2": -1.31, "RPBE": -0.6}], "agreement": {"margin": 0.03, "all methods but RPBE": {"on_each_member's_sign": {"agree": 3, "disagree": 0}, "on_each_pair's_order": {"agree": 1, "disagree": 0, "too_close_to_tell": 2}}, "all methods": {"on_each_member's_sign": {"agree": 3, "disagree": 0}, "on_each_pair's_order": {"agree": 1, "disagree": 0, "too_close_to_tell": 2}}, "HSE06-D3(BJ) against r²SCAN+rVV10": {"on_each_member's_sign": {"agree": 3, "disagree": 0}, "on_each_pair's_order": {"agree": 1, "disagree": 0, "too_close_to_tell": 2}, "mean_difference": 0.117, "mean_absolute_difference_as_percent_of_the_mean_size": 8.4, "mean_absolute_difference_in_changes_between_members_as_percent_of_their_mean_size": 87.5}, "rev-vdW-DF2 against r²SCAN+rVV10": {"on_each_member's_sign": {"agree": 3, "disagree": 0}, "on_each_pair's_order": {"agree": 2, "disagree": 0, "too_close_to_tell": 1}, "mean_difference": 0.0733, "mean_absolute_difference_as_percent_of_the_mean_size": 5.3, "mean_absolute_difference_in_changes_between_members_as_percent_of_their_mean_size": 12.5}, "RPBE against r²SCAN+rVV10": {"on_each_member's_sign": {"agree": 3, "disagree": 0}, "on_each_pair's_order": {"agree": 2, "disagree": 0, "too_close_to_tell": 1}, "mean_difference": 0.75, "mean_absolute_difference_as_percent_of_the_mean_size": 54.2, "mean_absolute_difference_in_changes_between_members_as_percent_of_their_mean_size": 137.5}}}, {"quantity": "the reaction energy, in eV", "methods_and_checks": ["Plane-wave PAW DFT on slabs in VASP 6.6.1, with no zero-point terms. A learned potential proposed the structures, r²SCAN+rVV10 converged them, and any other method is a single point on those. Where 17 saddles from the same search were set against experiments, mostly for small molecules on silicon and metals, r²SCAN+rVV10's energy from the gas was off by 0.38 eV on average (70% of their mean size), and too low in 16. Against seven measured activation energies of eliminations from silanes, halodisilanes and germanes in the gas, r²SCAN+rVV10 with zero-point terms was off by 0.18 eV on average (8%), and missed our mark on the changes between like reactions (0.28 eV off, or about 100% of their mean size). On those molecules ωB97M-V (7%) and CCSD(T) (5%) met our marks. The highest step of one atom's removal didn't predict the measured activation energies of eight whole etches of Si and SiO₂, and missed our mark. Three of those, all by halogens or their atoms, had a stage for which no path to a stable product was found, and the other five were off by 0.8 eV on average (about 80%). These checks, and any counts of repeated searches, are from calculations in our DFT code, another code. The quickest 26 of 28 steps that were searched afresh in both codes had the same sort of outcome, though in one a search found only a part of the path. Their r²SCAN+rVV10 barriers and other energies differed by a mean 0.018 eV (under 2%), and by at most 0.05 eV but for two reaction energies (0.13 and 0.28 eV), whose searches probably found different products. The other 2 weren't compared. RPBE has no dispersion term, so can put a state that dispersion binds, as it does a large adsorbed molecule, far too high. The methods' agreement is therefore also counted without it."], "members": [{"member": "0, (*N)₃SiF, bond to *N (a back bond)", "note": "Its own record lists a doubt.", "r²SCAN+rVV10": -2.05, "HSE06-D3(BJ)": -1.9, "rev-vdW-DF2": -1.81, "RPBE": -1.57}, {"member": "1, (*N)₂SiF₂, bond to *N (a back bond)", "note": "Its own record lists a doubt. It's to the lowest product found, which is at another bond or site than the path. The path's own is -1.09 eV in r²SCAN+rVV10.", "r²SCAN+rVV10": -1.53, "HSE06-D3(BJ)": -1.42, "rev-vdW-DF2": -1.36, "RPBE": -1.26}, {"member": "2, (*N)SiF₃, bond to *N (a back bond)", "note": "Its own record lists a doubt.", "r²SCAN+rVV10": -0.46, "HSE06-D3(BJ)": -0.3, "rev-vdW-DF2": -0.45, "RPBE": -0.82}], "agreement": {"margin": 0.03, "all methods but RPBE": {"on_each_member's_sign": {"agree": 3, "disagree": 0}, "on_each_pair's_order": {"agree": 3, "disagree": 0}}, "all methods": {"on_each_member's_sign": {"agree": 3, "disagree": 0}, "on_each_pair's_order": {"agree": 3, "disagree": 0}}, "HSE06-D3(BJ) against r²SCAN+rVV10": {"on_each_member's_sign": {"agree": 3, "disagree": 0}, "on_each_pair's_order": {"agree": 3, "disagree": 0}, "mean_difference": 0.14, "mean_absolute_difference_as_percent_of_the_mean_size": 10.4, "mean_absolute_difference_in_changes_between_members_as_percent_of_their_mean_size": 3.1}, "rev-vdW-DF2 against r²SCAN+rVV10": {"on_each_member's_sign": {"agree": 3, "disagree": 0}, "on_each_pair's_order": {"agree": 3, "disagree": 0}, "mean_difference": 0.14, "mean_absolute_difference_as_percent_of_the_mean_size": 10.4, "mean_absolute_difference_in_changes_between_members_as_percent_of_their_mean_size": 14.5}, "RPBE against r²SCAN+rVV10": {"on_each_member's_sign": {"agree": 3, "disagree": 0}, "on_each_pair's_order": {"agree": 3, "disagree": 0}, "mean_difference": 0.13, "mean_absolute_difference_as_percent_of_the_mean_size": 27.5, "mean_absolute_difference_in_changes_between_members_as_percent_of_their_mean_size": 52.8}}}]}